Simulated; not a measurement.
{"formula": "AgInTe2", "space_group": "I-42d", "property": "an insulator's optical gap, which is its quasiparticle gap less the exciton's binding", "method": {"name": "G₀W₀ with the Wannier–Mott model, starting from the crystal as relaxed in r²SCAN+rVV10", "program": "dft", "as_run": ["Optical gap by G₀W₀, with the Wannier–Mott model in place of the Bethe–Salpeter equation, in the DFT code, from r²SCAN's states on its structure from r²SCAN+rVV10. Spin–orbit coupling, phonons and the ions' screening are left out."], "by_quantity": ["optical gap: G₀W₀ and the Wannier–Mott model, for the lowest exciton, which may be dark or indirect; with the binding by the Wannier–Mott model"], "in_general": "The lowest singlet exciton's binding energy is taken off G₀W₀'s gap from r²SCAN. Spin–orbit coupling, phonons and the ions' screening are left out. The result missed 45 measured optical gaps above 3 eV by 0.4 eV on average, against HSE06's 0.8. It averaged 0.3 eV too low above 5 eV. Those tests extrapolated the basis, where this calculation takes the DFT code's correction for it, and their errors needn't hold where compact d or f levels form a band edge. The DFT code calculates the quasiparticle levels and solves the equation. Our own scripts extrapolate both in k-points, apply the DFT code's correction for the incomplete basis, subtract the binding from the gap, and use the Wannier–Mott formula for an exciton that is too wide.", "caveats": ["No parameter was fitted to measurement, but r²SCAN is G₀W₀'s usual start here because it came nearest to measured gaps in tests, which may have included this crystal."]}, "notes": ["Optical gap by G₀W₀, with the Wannier–Mott model in place of the Bethe–Salpeter equation, in the DFT code, from r²SCAN's states on its structure from r²SCAN+rVV10. Spin–orbit coupling, phonons and the ions' screening are left out."], "caution": "Some of these results are doubtful; see the notes after them.", "structure": {"cell": {"a": 6.481, "c": 12.74}, "sites": [["Ag", "4a", 0, 0, 0], ["In", "4b", 0, 0, 0.5], ["Te", "8d", 0.2459, 0.25, 0.125]], "relaxed_in": "r²SCAN+rVV10", "starting_structure": "a measured one from the Crystallography Open Database"}, "values": {"optical_gap_by_G₀W₀_and_the_Wannier–Mott_model_in_eV": "1.11 (with the binding by the Wannier–Mott model)", "energy_of_the_lowest_direct_exciton_by_G₀W₀_and_the_Wannier–Mott_model_in_eV": 1.11, "excess_of_the_least_direct_gap_over_the_band_gap_by_G₀W₀_before_the_exciton_in_eV": 0, "binding_energy_of_the_exciton_that_the_optical_gap_counts_in_eV": "0.01 (by the Wannier–Mott model)", "band_gap_by_G₀W₀_before_the_exciton_in_eV": 1.12, "is_found_to_have_a_dark_or_weak_lowest_exciton_with_no_bright_line_within_0.4_eV_(counted_as_no_if_its_brightness_isn't_calculated)": false}, "notes_on_the_results": {"notes": ["Band gap by G₀W₀: 1.12 eV, direct, at Γ.", "The bands' curvature at r²SCAN's least direct gap suggests an exciton with a radius of 110 Å, too wide for the equation's k-meshes, so the equation wasn't tried. The Wannier–Mott model stands in, with r²SCAN's masses and an electronic permittivity of 9.72 by perturbation theory. It gives a binding energy of 0.01 eV. The exciton's brightness isn't calculated.", "Optical gap: 1.11 eV, with a numerical error of about 0.25 eV. That error's share from the basis isn't measured for this crystal, but is taken as 40% of G₀W₀'s correction for it, and at least 0.25 eV.", "The compact d levels of Ag converge very slowly with the basis in GW, so where they form a band edge, the gap rests on the DFT code's correction for that basis, and may be off by a few tenths of an eV. Spin–orbit coupling narrows r²SCAN's gap by 0.18 eV, which isn't included."], "on_the_method": {"caveats": ["The bands' curvature at r²SCAN's least direct gap suggests an exciton with a radius of 110 Å, too wide for the equation's k-meshes, so the equation wasn't tried. The Wannier–Mott model stands in, with r²SCAN's masses and an electronic permittivity of 9.72 by perturbation theory. It gives a binding energy of 0.01 eV.", "The compact d levels of Ag converge very slowly with the basis in GW, so where they form a band edge, the gap rests on the DFT code's correction for that basis, and may be off by a few tenths of an eV."], "uncertainty_of_the_calculation": {"optical gap": "0.25 eV"}}}, "run_times": {"this_calculation": ["G₀W₀@r²SCAN quasiparticle energies with their ground state, 2 runs (8 atoms, 672 bands, 100 eV screening cutoff): 6.4 min (32 k-points) and 15 min (75 k-points) on 16 vCPUs.", "G₀W₀@r²SCAN quasiparticle energies without the basis correction, with their ground state (8 atoms, 75 k-points, 672 bands, 100 eV screening cutoff): 40 s on 16 vCPUs (Intel Xeon).", "G₀W₀@r²SCAN quasiparticle energies with the basis correction, with their ground state (8 atoms, 75 k-points, 403 bands, 100 eV screening cutoff): 38 s on 16 vCPUs (Intel Xeon).", "r²SCAN+rVV10 single point with band energies (8 atoms, 5×5×5 k-mesh, bands at 15 k-points): 23 s on 4 vCPUs (AMD EPYC).", "r²SCAN single point, 2 runs (8 atoms): 4 s (32 k-points) and 7 s (147 k-points) on 4 vCPUs (AMD EPYC).", "r²SCAN single point with band energies, 4 runs (8 atoms): from 10 s (5×5×5 k-mesh, bands at 1 k-point) to 52 s (5×5×5 k-mesh, bands at 61 k-points) on 4 vCPUs, summing to 1.9 min.", "r²SCAN DFPT permittivity and Born charges with their ground state (8 atoms, 288 k-points, 1,152-point k-mesh for the field's response in a reduced basis): 3.8 min on 16 vCPUs (AMD EPYC).", "r²SCAN+SOC single point with band energies (8 atoms, 75 k-points, with a search for the band edges over many further k-points): 49 s on 16 vCPUs (AMD EPYC).", "Together these used 7.4 vCPU-hours."]}}